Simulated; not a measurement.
{"formula": "C12H14B2F8N2", "space_group": "P2_1/c", "property": "spin–orbit splittings at the band edges", "method": {"name": "r²SCAN with spin–orbit coupling", "program": "dft", "known_error": "In our tests on 11 semiconductors with no atom heavier than tellurium, r²SCAN's split-off energies were typically 5% under the measured ones (in Carrier and Wei, arXiv:cond-mat/0403409), while its gaps are usually too narrow, and its spin splittings have had only one test against measurement (Sakano et al., arXiv:1205.3005)."}, "notes": ["The bands, and so the gap, were made self-consistent with spin–orbit coupling, with no atom moved.", "The crystal has an inversion, which with time reversal keeps every level twofold, so no band's spins are split.", "Coordinates of k are in the reciprocal axes of the conventional cell.", "The remaining notes are on the crystal's structure and ground state.", "In a crystal of molecules, the gap in r²SCAN+rVV10 was typically 35 to 45% narrower than by G₀W₀ in our tests."], "caution": "The crystal's structure or ground state is in some doubt; see the notes after the results.", "values": {"r²SCAN_gap_without_the_coupling_eV": 3.3, "r²SCAN_gap_with_the_coupling_eV": 3.3, "valence_top_at": "zone-boundary point k = (0.5, 0, 0)", "conduction_bottom_at": "zone-boundary point k = (0.5, 0, 0)", "valence_spin_splitting_meV": 0, "valence_spin_splitting_coefficient_α_eV_Å": 0, "conduction_spin_splitting_meV": 0, "conduction_spin_splitting_coefficient_α_eV_Å": 0}, "structure": {"cell": {"a": 5.371, "b": 8.797, "c": 14.545, "beta": 103.29}, "sites": [["C", "4e", 0.0641, 0.2224, 0.0064], ["C", "4e", 0.1487, 0.5979, 0.1136], ["C", "4e", 0.2006, 0.2401, 0.8653], ["C", "4e", 0.2406, 0.1103, 0.0393], ["C", "4e", 0.3791, 0.1279, 0.8949], ["C", "4e", 0.4044, 0.0601, 0.9836], ["H", "4e", 0.0664, 0.7361, 0.9527], ["H", "4e", 0.0599, 0.5043, 0.1427], ["H", "4e", 0.1736, 0.2953, 0.7973], ["H", "4e", 0.2308, 0.5609, 0.0558], ["H", "4e", 0.2974, 0.6461, 0.1699], ["H", "4e", 0.246, 0.0657, 0.109], ["H", "4e", 0.4935, 0.0939, 0.8463], ["B", "4e", 0.3473, 0.6577, 0.8223], ["N", "4e", 0.0459, 0.2853, 0.9209], ["F", "4e", 0.2091, 0.7923, 0.8246], ["F", "4e", 0.2141, 0.5629, 0.7494], ["F", "4e", 0.3765, 0.5832, 0.9095], ["F", "4e", 0.4132, 0.1913, 0.6952]], "relaxed_in": "r²SCAN+rVV10", "starting_structure": "a measured one from the Crystallography Open Database"}, "ground_state": {"method": "r²SCAN+rVV10", "program": "dft", "energy_above_hull_meV_per_atom": 156, "magnetic_order": "none"}, "notes_on_the_results": {"notes": ["Without the coupling, neither edge is a threefold level that lies clear of the other bands, so no split-off energy is given.", "The remaining notes are on the crystal's structure and ground state.", "The crystal's relaxation moved far from the starting structure.", "Its volume ends 9% smaller than in the measured structure from which it began. The calculation leaves out thermal and zero-point expansion."]}, "run_times": {"this_property": ["r²SCAN single point, 2 runs (76 atoms): 9 s (60 k-points) and 11 s (16 k-points) on 16 vCPUs.", "r²SCAN single point with band energies, 2 runs (76 atoms, 16 k-points): 21 s (bands at 27 k-points) and 39 s (bands at 68 k-points) on 16 vCPUs (Intel Xeon).", "r²SCAN+SOC single point with band energies (76 atoms, 16 k-points, with a search for the band edges over many further k-points): 23 s on 16 vCPUs (Intel Xeon).", "Together these used 27 vCPU-minutes."]}}